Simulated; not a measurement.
{"formula": "Sr2PbPtO6", "space_group": "P2_1/c", "property": "electric field gradients and quadrupole couplings", "method": {"name": "r²SCAN", "program": "dft", "known_error": "In our tests on 74 crystals, 83 quadrupole couplings of various elements lay typically 10% from the measured ones, and within 25% four times in five, though small ones can be far off."}, "notes": ["The gradients are for atoms at rest. Vzz is the tensor's principal value of largest size. A coupling is the size of eQVzz/h, for the isotope's tabulated quadrupole moment Q (Stone, IAEA, INDC(NDS)-0833, 2021). A site's number counts its element's sites in the structure's order.", "Spin–orbit coupling is left out, which can move the gradients at and beside Pb and Pt. In our tests it moved some heavy elements' by next to nothing, and Bi's in Bi₂Se₃ by over half.", "We haven't compared a gradient at Pb with measurement, so the known error doesn't cover it.", "The remaining notes are on the crystal's structure and ground state.", "With spin–orbit coupling a gap in r²SCAN is usually too narrow, so it needn't be nearer the real one than the gap without."], "caution": "The crystal's structure or ground state is in some doubt; see the notes after the results.", "structure": {"cell": {"a": 5.758, "b": 5.823, "c": 9.92, "beta": 124.96}, "sites": [["Sr", "4e", 0.2625, 0.0468, 0.7513], ["Pb", "2a", 0, 0, 0], ["Pt", "2d", 0.5, 0, 0.5], ["O", "4e", 0.171, 0.0241, 0.2603], ["O", "4e", 0.2627, 0.6989, 0.0463], ["O", "4e", 0.3528, 0.2165, 0.0476]], "relaxed_in": "r²SCAN", "starting_structure": "a calculated one from the Alexandria database"}, "values": {"sites": {"Sr": {"Vzz_1e21_V_per_m2": -5.31, "asymmetry": 0.25, "isotope": "87Sr", "quadrupole_coupling_size_MHz": 39.2, "highest_NQR_line_MHz": 6.49}, "Pb": {"Vzz_1e21_V_per_m2": -3.61, "asymmetry": 0.42}, "Pt": {"Vzz_1e21_V_per_m2": null}, "O1": {"Vzz_1e21_V_per_m2": 14.9, "asymmetry": 0.34, "Vzz_axis": "towards a neighbouring Pt", "isotope": "17O", "quadrupole_coupling_size_MHz": 9.24, "highest_NQR_line_MHz": 2.71}, "O2": {"Vzz_1e21_V_per_m2": 15.0, "asymmetry": 0.24, "Vzz_axis": "towards a neighbouring Pt", "isotope": "17O", "quadrupole_coupling_size_MHz": 9.29, "highest_NQR_line_MHz": 2.76}, "O3": {"Vzz_1e21_V_per_m2": 14.8, "asymmetry": 0.25, "Vzz_axis": "towards a neighbouring Pt", "isotope": "17O", "quadrupole_coupling_size_MHz": 9.13, "highest_NQR_line_MHz": 2.71}}}, "ground_state": {"method": "r²SCAN", "program": "dft", "energy_above_hull_meV_per_atom": 19, "magnetic_order": "none"}, "notes_on_the_results": {"notes": ["In 10²¹ V/m², Vzz comes out as −3.6 (asymmetry 0.45) at Pt. That isn't given as a value, since it's what is left of large parts that cancel, on which our codes have disagreed.", "By Löwdin's projections, O1's p orbital along the axis of Vzz holds 1.42 electrons, and the two across it 1.77 each on average; O2's p orbital along the axis of Vzz holds 1.42 electrons, and the two across it 1.77 each on average; O3's p orbital along the axis of Vzz holds 1.42 electrons, and the two across it 1.77 each on average. These counts move charge from anions to cations, so they compare only between sites with like neighbours, and to about 0.03 electron. In our tests such counts followed large changes of a gradient, but not always those of about 10%.", "The remaining notes are on the crystal's structure and ground state.", "In our tests on compounds of Rh, Ir, Pd, Pt or Au with oxygen or a halogen, so narrow a gap in r²SCAN was typically 45 to 65% narrower than HSE06's, which may itself be too wide."]}, "run_times": {"this_property": ["r²SCAN single point with electric field gradients (20 atoms, 150 k-points): 7 s on 16 vCPUs (AMD EPYC).", "r²SCAN single point (20 atoms, 150 k-points): 27 s on 16 vCPUs (Intel Xeon).", "Together these used 9.1 vCPU-minutes."]}}